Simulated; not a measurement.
{"material": "monolayer α-In₂Se₃ (octahedral In down) on Ti(10-11)", "family": "contacts to monolayer semiconductors", "design": {"channel": "octa-down-In2Se3", "contact": "Ti", "face": "(10-11)"}, "system": "monolayer α-In₂Se₃ (octahedral In down) on Ti(10-11)", "channel": "α-In₂Se₃ (octahedral In down)", "contact": "Ti", "contact_structure": "hcp", "contact_face": "(10-11)", "method": "One unstrained sheet on a slab of the contact, relaxed in r²SCAN+rVV10 by our DFT code, with 0.1 eV of Gaussian smearing, from a structure that the learned potential PET-MAD had chosen and relaxed. The free sheet's HSE06 band edges, with spin–orbit shifts from r²SCAN in VASP, are placed by the electrostatic potential at the sheet's innermost atoms. The values are the cells' weighted mean.", "check_against_measurements": {"summary": "Against published spectra of 18 monolayers on clean conductors (such as those of Bruix et al.), hole barriers were 0.20 eV off (root mean square, and 0.64 at worst), and the change from one channel to another 0.13 eV off, while three monolayer transistors' electron barriers (Xing et al. and Liu et al.) were 0.16 to 0.63 eV under the calculated ones. The change from one contact to another is much less sure: in those spectra it was 0.23 eV off, no better than predicting no change (0.20), and in devices, mostly of thicker flakes that were calculated as one sheet, it was 0.34 eV off against 0.42, a gain that rests on one laboratory's series, with only 5 of 14 large calculated changes measured at half their size or more. One more measured contact gave no result, as its relaxation didn't settle. A later comparison, with one spectrum each of MoSSe, WSSe, PtTe₂, phosphorene, arsenene and PbI₂ (such as that of Sakano et al.), was worse: their hole barriers were 0.38 eV off (0.73 for phosphorene), and a change of channel 0.41 eV, against 0.73 for predicting none. Beyond those, only the dichalcogenides of Mo and W, PtSe₂, InSe and GaSe were compared. The other properties, the metallic compounds and most of the other contacts weren't.", "properties": {"electron barrier": {"bar": "missed, with an error of 0.23 eV in a change of contact in spectra, against 0.20 for predicting no change, though it met the bar in devices and, over all the spectra, for a change of channel", "least_change_taken_as_resolved": "0.45 eV"}, "hole barrier": {"bar": "missed, with an error of 0.23 eV in a change of contact in spectra, against 0.20 for predicting no change, though it met the bar in devices and, over all the spectra, for a change of channel", "least_change_taken_as_resolved": "0.45 eV"}}, "failed": {"a barrier's change between two contacts, against spectra": "an error in a change of 0.23 eV, against a bar of 0.40 and 0.20 for predicting no change, though it beat that against devices"}}, "limits": "This is an ideal, clean and static contact to an undoped sheet, unlike a metal that is evaporated straight onto one. The free sheet's edges are moved rigidly, which leaves out the contact's screening of the gap and the mixing of their states. Barriers read from transistors can be far lower. Only pure Fe, Co and Ni have spin, and no charge density wave is looked for, though a contact's free top layer can relax into one. The sheet can shift one thin slab's work function by up to about 0.3 eV.", "notes": ["its edges are moved with the potential at its middle, so once carriers enter a band that lies on one side, the barriers can be off by about 0.3 eV"], "caution": "Some of these results are doubtful; see the notes after them.", "definitions": "The electron barrier is the sheet's conduction edge less the Fermi level, and the hole barrier the Fermi level less its valence edge. The spacing is between the two facing planes of atoms. The work of separation parts the two without letting either relax.", "free_sheet": {"structure": "α", "lattice_A": [4.028, 4.028], "ionisation_energy_eV": 6.893, "electron_affinity_eV": 5.355}, "values": {"electron_barrier_eV": 0.104, "hole_barrier_eV": 1.433, "work_function_of_slab_underside_eV": 3.996, "vacuum_level_change_on_adding_sheet_eV": 0.32, "rigid_work_of_separation_J_per_m2": 6.038, "spacing_between_outer_planes_A": 1.179}, "cells": [{"contact_thickness": "8 planes", "contact_strains": [0.0318, -0.0081], "area_A2": 126.45, "weight": 0.5, "values": {"electron_barrier_eV": 0.099, "hole_barrier_eV": 1.439, "work_function_of_slab_underside_eV": 3.987, "vacuum_level_change_on_adding_sheet_eV": 0.325, "rigid_work_of_separation_J_per_m2": 6.014, "spacing_between_outer_planes_A": 1.18}, "largest_force_eV_per_A": 0.035, "structure_from_learned_potential": {"cell_A": [[12.083, 0.0, 0.0], [-6.042, 10.465, 0.0], [0.0, 0.0, 30.478]], "symbols": ["Se", "In", "Se", "In", "Se", "Se", "In", "Se", "In", "Se", "Se", "In", "Se", "In", "Se", "Se", "In", "Se", "In", "Se", "Se", "In", "Se", "In", "Se", "Se", "In", "Se", "In", "Se", "Se", "In", "Se", "In", "Se", "Se", "In", "Se", "In", "Se", "Se", "In", "Se", "In", "Se", "Ti", "Ti", "Ti", "Ti", "Ti", "Ti", "Ti", "Ti", "Ti", "Ti", "Ti", "Ti", "Ti", "Ti", "Ti", "Ti", "Ti", "Ti", "Ti", "Ti", "Ti", "Ti", "Ti", "Ti", "Ti", "Ti", "Ti", "Ti", "Ti", "Ti", "Ti", "Ti", "Ti", "Ti", "Ti", "Ti", "Ti", "Ti", "Ti", "Ti", "Ti", "Ti", "Ti", "Ti", "Ti", "Ti", "Ti", "Ti", "Ti", "Ti", "Ti", "Ti", "Ti", "Ti", "Ti", "Ti", "Ti", "Ti", "Ti", "Ti", "Ti", "Ti", "Ti", "Ti"], "positions_A": [[4.88, 3.932, 23.478], [4.959, 6.369, 22.509], [5.038, 6.401, 19.996], [6.555, 4.912, 18.035], [5.855, 3.609, 14.76], [2.809, 7.528, 23.465], [2.868, 9.79, 22.108], [2.643, 9.813, 19.58], [4.503, 8.449, 18.028], [3.028, 8.506, 14.772], [0.75, 10.916, 23.196], [0.828, 13.32, 22.12], [0.751, 13.088, 19.593], [2.678, 12.021, 17.774], [1.372, 11.263, 14.697], [8.998, 4.032, 23.11], [8.892, 6.343, 21.841], [8.85, 6.124, 19.302], [11.067, 5.191, 17.643], [9.198, 3.845, 15.6], [7.117, 7.623, 23.329], [6.899, 9.793, 21.826], [6.694, 9.849, 19.285], [8.461, 8.376, 17.737], [6.096, 7.013, 15.474], [4.952, 11.039, 23.099], [4.892, 13.314, 21.739], [4.836, 13.267, 19.215], [7.001, 12.245, 17.628], [4.908, 11.274, 15.609], [12.973, 4.02, 22.958], [13.103, 6.409, 21.856], [13.056, 6.363, 19.314], [15.386, 5.396, 18.02], [13.944, 4.584, 15.476], [10.974, 7.536, 22.922], [10.969, 9.842, 21.65], [10.654, 9.646, 19.108], [12.882, 8.684, 17.642], [10.567, 7.559, 15.212], [8.972, 10.995, 22.919], [9.066, 13.406, 21.856], [9.003, 13.37, 19.314], [10.941, 12.053, 17.649], [8.803, 10.614, 15.217], [5.046, 1.281, 14.205], [3.668, 4.0, 13.801], [0.422, -0.004, 13.897], [2.279, 6.425, 13.794], [-1.315, 2.724, 13.968], [0.608, 8.972, 14.205], [-2.814, 5.607, 13.898], [-4.059, 8.124, 14.599], [7.957, 2.906, 13.454], [6.481, 5.59, 13.382], [2.539, 1.598, 13.198], [5.056, 8.056, 13.386], [0.957, 4.038, 13.187], [9.512, 0.213, 13.459], [-0.365, 6.638, 13.197], [-1.968, 9.334, 13.335], [7.089, 0.604, 11.734], [5.578, 3.221, 11.734], [-4.24, 9.761, 11.734], [4.068, 5.837, 11.734], [0.292, 1.913, 11.734], [2.558, 8.453, 11.734], [-1.219, 4.529, 11.734], [-2.729, 7.145, 11.734], [9.529, 2.013, 11.233], [8.018, 4.63, 11.233], [4.242, 0.705, 11.233], [6.508, 7.246, 11.233], [2.732, 3.321, 11.233], [4.998, 9.862, 11.233], [1.222, 5.938, 11.233], [-0.289, 8.554, 11.233], [2.849, 10.366, 9.49], [7.381, 2.517, 9.49], [-2.437, 9.058, 9.49], [5.87, 5.133, 9.49], [2.094, 1.209, 9.49], [4.36, 7.749, 9.49], [0.584, 3.825, 9.49], [-0.927, 6.441, 9.49], [-0.752, 1.31, 9.012], [-2.263, 3.926, 9.012], [6.045, 0.002, 9.012], [-3.773, 6.542, 9.012], [4.534, 2.618, 9.012], [-5.284, 9.158, 9.012], [3.024, 5.234, 9.012], [1.513, 7.85, 9.012], [4.652, 9.662, 7.392], [9.183, 1.814, 7.392], [-0.635, 8.354, 7.392], [7.672, 4.43, 7.392], [3.896, 0.505, 7.392], [6.162, 7.046, 7.392], [2.386, 3.122, 7.392], [0.876, 5.738, 7.392], [1.05, 0.606, 7.0], [-0.46, 3.222, 7.0], [1.805, 9.763, 7.0], [-1.971, 5.838, 7.0], [6.337, 1.914, 7.0], [-3.481, 8.455, 7.0], [4.826, 4.53, 7.0], [3.316, 7.147, 7.0]]}, "structure_after_dft": {"cell_A": [[12.083, 0.0, 0.0], [-6.042, 10.465, 0.0], [0.0, 0.0, 30.478]], "symbols": ["Se", "In", "Se", "In", "Se", "Se", "In", "Se", "In", "Se", "Se", "In", "Se", "In", "Se", "Se", "In", "Se", "In", "Se", "Se", "In", "Se", "In", "Se", "Se", "In", "Se", "In", "Se", "Se", "In", "Se", "In", "Se", "Se", "In", "Se", "In", "Se", "Se", "In", "Se", "In", "Se", "Ti", "Ti", "Ti", "Ti", "Ti", "Ti", "Ti", "Ti", "Ti", "Ti", "Ti", "Ti", "Ti", "Ti", "Ti", "Ti", "Ti", "Ti", "Ti", "Ti", "Ti", "Ti", "Ti", "Ti", "Ti", "Ti", "Ti", "Ti", "Ti", "Ti", "Ti", "Ti", "Ti", "Ti", "Ti", "Ti", "Ti", "Ti", "Ti", "Ti", "Ti", "Ti", "Ti", "Ti", "Ti", "Ti", "Ti", "Ti", "Ti", "Ti", "Ti", "Ti", "Ti", "Ti", "Ti", "Ti", "Ti", "Ti", "Ti", "Ti", "Ti", "Ti", "Ti", "Ti"], "positions_A": [[4.768, 3.942, 23.392], [4.82, 6.264, 22.153], [4.983, 6.329, 19.649], [6.667, 4.754, 17.843], [5.785, 3.605, 14.72], [2.701, 7.358, 23.236], [2.726, 9.733, 22.11], [2.517, 9.743, 19.6], [4.369, 8.503, 17.928], [2.995, 8.528, 14.833], [0.582, 10.807, 23.201], [0.725, 13.219, 22.152], [0.653, 13.064, 19.641], [2.577, 11.981, 17.854], [1.308, 11.258, 14.769], [8.873, 3.964, 23.143], [8.775, 6.232, 21.788], [8.773, 6.122, 19.248], [10.939, 5.145, 17.717], [9.14, 3.896, 15.565], [6.908, 7.529, 23.129], [6.758, 9.752, 21.702], [6.569, 9.89, 19.172], [8.321, 8.367, 17.703], [6.01, 6.999, 15.568], [4.838, 10.932, 23.097], [4.753, 13.222, 21.78], [4.726, 13.243, 19.26], [6.93, 12.378, 17.63], [4.862, 11.339, 15.603], [12.844, 3.984, 22.905], [12.978, 6.278, 21.604], [13.144, 6.246, 19.066], [15.463, 5.014, 17.714], [13.196, 4.985, 15.458], [10.911, 7.417, 22.768], [10.844, 9.763, 21.57], [10.584, 9.579, 19.028], [12.823, 8.663, 17.571], [10.477, 7.586, 15.327], [8.838, 10.847, 22.898], [8.931, 13.277, 21.905], [8.961, 13.235, 19.378], [10.906, 12.029, 17.649], [8.762, 10.637, 15.323], [4.992, 1.274, 14.218], [3.542, 4.078, 13.958], [0.364, -0.003, 13.887], [2.236, 6.483, 13.786], [-1.371, 2.759, 13.955], [0.538, 8.968, 14.223], [-2.906, 5.653, 13.851], [-4.177, 8.115, 14.608], [7.899, 2.864, 13.45], [6.452, 5.616, 13.421], [2.5, 1.603, 13.27], [5.003, 8.021, 13.417], [0.971, 3.956, 13.241], [9.444, 0.206, 13.487], [-0.348, 6.515, 13.408], [-2.052, 9.313, 13.439], [7.089, 0.604, 11.744], [5.578, 3.221, 11.744], [-4.24, 9.761, 11.744], [4.068, 5.837, 11.744], [0.292, 1.913, 11.744], [2.558, 8.453, 11.744], [-1.219, 4.529, 11.744], [-2.729, 7.145, 11.744], [9.529, 2.013, 11.296], [8.018, 4.63, 11.296], [4.242, 0.705, 11.296], [6.508, 7.246, 11.296], [2.732, 3.321, 11.296], [4.998, 9.862, 11.296], [1.222, 5.938, 11.296], [-0.289, 8.554, 11.296], [2.849, 10.366, 9.527], [7.381, 2.517, 9.527], [-2.437, 9.058, 9.527], [5.87, 5.133, 9.527], [2.094, 1.209, 9.527], [4.36, 7.749, 9.527], [0.584, 3.825, 9.527], [-0.927, 6.441, 9.527], [-0.752, 1.31, 9.102], [-2.263, 3.926, 9.102], [6.045, 0.002, 9.102], [-3.773, 6.542, 9.102], [4.534, 2.618, 9.102], [-5.284, 9.158, 9.102], [3.024, 5.234, 9.102], [1.513, 7.85, 9.102], [4.652, 9.662, 7.422], [9.183, 1.814, 7.422], [-0.635, 8.354, 7.422], [7.672, 4.43, 7.422], [3.896, 0.505, 7.422], [6.162, 7.046, 7.422], [2.386, 3.122, 7.422], [0.876, 5.738, 7.422], [1.05, 0.606, 7.015], [-0.46, 3.222, 7.015], [1.805, 9.763, 7.015], [-1.971, 5.838, 7.015], [6.337, 1.914, 7.015], [-3.481, 8.455, 7.015], [4.826, 4.53, 7.015], [3.316, 7.147, 7.015]]}}, {"contact_thickness": "10 planes", "contact_strains": [0.0318, -0.0081], "area_A2": 126.45, "weight": 0.5, "values": {"electron_barrier_eV": 0.11, "hole_barrier_eV": 1.428, "work_function_of_slab_underside_eV": 4.005, "vacuum_level_change_on_adding_sheet_eV": 0.316, "rigid_work_of_separation_J_per_m2": 6.062, "spacing_between_outer_planes_A": 1.179}, "largest_force_eV_per_A": 0.03, "structure_from_learned_potential": {"cell_A": [[12.083, 0.0, 0.0], [-6.042, 10.465, 0.0], [0.0, 0.0, 32.631]], "symbols": ["Se", "In", "Se", "In", "Se", "Se", "In", "Se", "In", "Se", "Se", "In", "Se", "In", "Se", "Se", "In", "Se", "In", "Se", "Se", "In", "Se", "In", "Se", "Se", "In", "Se", "In", "Se", "Se", "In", "Se", "In", "Se", "Se", "In", "Se", "In", "Se", "Se", "In", "Se", "In", "Se", "Ti", "Ti", "Ti", "Ti", "Ti", "Ti", "Ti", "Ti", "Ti", "Ti", "Ti", "Ti", "Ti", "Ti", "Ti", "Ti", "Ti", "Ti", "Ti", "Ti", "Ti", "Ti", "Ti", "Ti", "Ti", "Ti", "Ti", "Ti", "Ti", "Ti", "Ti", "Ti", "Ti", "Ti", "Ti", "Ti", "Ti", "Ti", "Ti", "Ti", "Ti", "Ti", "Ti", "Ti", "Ti", "Ti", "Ti", "Ti", "Ti", "Ti", "Ti", "Ti", "Ti", "Ti", "Ti", "Ti", "Ti", "Ti", "Ti", "Ti", "Ti", "Ti", "Ti", "Ti", "Ti", "Ti", "Ti", "Ti", "Ti", "Ti", "Ti", "Ti", "Ti", "Ti", "Ti", "Ti", "Ti", "Ti", "Ti", "Ti"], "positions_A": [[5.513, 10.193, 25.395], [5.375, 12.441, 24.013], [5.116, 12.433, 21.478], [6.901, 10.993, 19.929], [4.544, 9.573, 17.691], [3.419, 13.648, 25.309], [3.375, 15.927, 23.963], [3.264, 15.834, 21.439], [5.451, 14.839, 19.868], [3.371, 13.957, 17.801], [1.429, 17.114, 25.304], [1.332, 19.41, 24.008], [1.288, 19.197, 21.472], [3.442, 18.2, 19.866], [1.576, 16.974, 17.776], [9.49, 10.119, 25.026], [9.439, 12.461, 23.814], [9.141, 12.184, 21.277], [11.347, 11.226, 19.776], [8.981, 10.184, 17.467], [7.455, 13.535, 25.19], [7.532, 15.966, 24.174], [7.421, 15.789, 21.649], [9.372, 14.639, 19.866], [7.266, 13.238, 17.396], [5.392, 17.137, 25.16], [5.533, 19.447, 23.879], [5.587, 19.318, 21.336], [7.846, 18.039, 19.984], [5.768, 18.063, 17.552], [13.381, 10.078, 25.49], [13.411, 12.425, 24.299], [13.154, 12.338, 21.78], [15.038, 11.06, 20.167], [13.611, 11.167, 17.038], [11.29, 13.522, 25.4], [11.4, 15.916, 24.305], [11.291, 15.672, 21.786], [13.201, 14.551, 19.998], [11.901, 13.888, 16.891], [9.433, 17.071, 25.632], [9.453, 19.414, 24.429], [9.504, 19.343, 21.905], [11.219, 17.888, 20.073], [10.303, 16.67, 16.872], [5.113, 1.124, 16.418], [3.497, 3.887, 16.336], [0.396, 0.299, 16.824], [1.998, 6.709, 16.155], [-1.125, 2.648, 16.086], [0.762, 9.146, 15.945], [-2.855, 5.394, 16.162], [-4.394, 8.288, 16.092], [7.977, 2.839, 15.673], [6.412, 5.524, 15.649], [2.534, 1.43, 15.552], [4.943, 8.208, 15.582], [1.017, 4.221, 15.381], [9.573, 0.22, 15.607], [-0.55, 6.594, 15.335], [-1.859, 9.155, 15.548], [7.089, 0.604, 13.922], [5.578, 3.221, 13.922], [-4.24, 9.761, 13.922], [4.068, 5.837, 13.922], [0.292, 1.913, 13.922], [2.558, 8.453, 13.922], [-1.219, 4.529, 13.922], [-2.729, 7.145, 13.922], [9.529, 2.013, 13.45], [8.018, 4.63, 13.45], [4.242, 0.705, 13.45], [6.508, 7.246, 13.45], [2.732, 3.321, 13.45], [4.998, 9.862, 13.45], [1.222, 5.938, 13.45], [-0.289, 8.554, 13.45], [2.849, 10.366, 11.708], [7.381, 2.517, 11.708], [-2.437, 9.058, 11.708], [5.87, 5.133, 11.708], [2.094, 1.209, 11.708], [4.36, 7.749, 11.708], [0.584, 3.825, 11.708], [-0.927, 6.441, 11.708], [-0.752, 1.31, 11.243], [-2.263, 3.926, 11.243], [6.045, 0.002, 11.243], [-3.773, 6.542, 11.243], [4.534, 2.618, 11.243], [-5.284, 9.158, 11.243], [3.024, 5.234, 11.243], [1.513, 7.85, 11.243], [4.652, 9.662, 9.475], [9.183, 1.814, 9.475], [-0.635, 8.354, 9.475], [7.672, 4.43, 9.475], [3.896, 0.505, 9.475], [6.162, 7.046, 9.475], [2.386, 3.122, 9.475], [0.876, 5.738, 9.475], [1.05, 0.606, 9.023], [-0.46, 3.222, 9.023], [1.805, 9.763, 9.023], [-1.971, 5.838, 9.023], [6.337, 1.914, 9.023], [-3.481, 8.455, 9.023], [4.826, 4.53, 9.023], [3.316, 7.147, 9.023], [6.454, 8.958, 7.391], [10.985, 1.11, 7.391], [1.167, 7.65, 7.391], [9.475, 3.726, 7.391], [-0.343, 10.266, 7.391], [7.964, 6.342, 7.391], [4.188, 2.418, 7.391], [2.678, 5.034, 7.391], [-3.19, 10.367, 7.0], [1.342, 2.519, 7.0], [3.608, 9.059, 7.0], [-0.169, 5.135, 7.0], [8.139, 1.211, 7.0], [-1.679, 7.751, 7.0], [6.628, 3.827, 7.0], [5.118, 6.443, 7.0]]}, "structure_after_dft": {"cell_A": [[12.083, 0.0, 0.0], [-6.042, 10.465, 0.0], [0.0, 0.0, 32.631]], "symbols": ["Se", "In", "Se", "In", "Se", "Se", "In", "Se", "In", "Se", "Se", "In", "Se", "In", "Se", "Se", "In", "Se", "In", "Se", "Se", "In", "Se", "In", "Se", "Se", "In", "Se", "In", "Se", "Se", "In", "Se", "In", "Se", "Se", "In", "Se", "In", "Se", "Se", "In", "Se", "In", "Se", "Ti", "Ti", "Ti", "Ti", "Ti", "Ti", "Ti", "Ti", "Ti", "Ti", "Ti", "Ti", "Ti", "Ti", "Ti", "Ti", "Ti", "Ti", "Ti", "Ti", "Ti", "Ti", "Ti", "Ti", "Ti", "Ti", "Ti", "Ti", "Ti", "Ti", "Ti", "Ti", "Ti", "Ti", "Ti", "Ti", "Ti", "Ti", "Ti", "Ti", "Ti", "Ti", "Ti", "Ti", "Ti", "Ti", "Ti", "Ti", "Ti", "Ti", "Ti", "Ti", "Ti", "Ti", "Ti", "Ti", "Ti", "Ti", "Ti", "Ti", "Ti", "Ti", "Ti", "Ti", "Ti", "Ti", "Ti", "Ti", "Ti", "Ti", "Ti", "Ti", "Ti", "Ti", "Ti", "Ti", "Ti", "Ti", "Ti", "Ti"], "positions_A": [[5.469, 10.154, 25.332], [5.319, 12.391, 23.928], [5.105, 12.485, 21.397], [6.848, 10.977, 19.899], [4.514, 9.603, 17.74], [3.383, 13.572, 25.296], [3.312, 15.858, 23.968], [3.243, 15.844, 21.449], [5.452, 14.955, 19.849], [3.365, 13.957, 17.781], [1.384, 17.064, 25.322], [1.295, 19.337, 23.974], [1.274, 19.196, 21.437], [3.438, 18.205, 19.892], [1.599, 16.966, 17.745], [9.467, 10.055, 24.964], [9.395, 12.403, 23.77], [9.108, 12.196, 21.232], [11.337, 11.271, 19.774], [8.984, 10.184, 17.507], [7.399, 13.478, 25.126], [7.479, 15.912, 24.136], [7.461, 15.832, 21.612], [9.397, 14.649, 19.848], [7.256, 13.239, 17.469], [5.345, 17.09, 25.114], [5.493, 19.38, 23.801], [5.629, 19.32, 21.261], [7.946, 18.053, 19.937], [5.732, 18.062, 17.629], [13.34, 9.999, 25.433], [13.365, 12.37, 24.295], [13.131, 12.354, 21.785], [14.997, 11.11, 20.132], [13.581, 11.142, 17.04], [11.225, 13.449, 25.388], [11.36, 15.86, 24.333], [11.25, 15.684, 21.824], [13.166, 14.591, 20.038], [11.885, 13.877, 16.944], [9.37, 17.043, 25.597], [9.417, 19.366, 24.356], [9.552, 19.397, 21.851], [11.24, 17.845, 20.028], [10.314, 16.678, 16.904], [5.076, 1.118, 16.437], [3.485, 3.882, 16.371], [0.365, 0.256, 16.789], [2.027, 6.699, 16.152], [-1.144, 2.61, 16.063], [0.729, 9.12, 15.943], [-2.882, 5.364, 16.124], [-4.408, 8.258, 16.032], [7.937, 2.811, 15.663], [6.387, 5.485, 15.626], [2.5, 1.435, 15.603], [4.94, 8.219, 15.592], [0.995, 4.23, 15.437], [9.534, 0.175, 15.595], [-0.547, 6.58, 15.408], [-1.854, 9.148, 15.564], [7.089, 0.604, 13.923], [5.578, 3.221, 13.923], [-4.24, 9.761, 13.923], [4.068, 5.837, 13.923], [0.292, 1.913, 13.923], [2.558, 8.453, 13.923], [-1.219, 4.529, 13.923], [-2.729, 7.145, 13.923], [9.529, 2.013, 13.465], [8.018, 4.63, 13.465], [4.242, 0.705, 13.465], [6.508, 7.246, 13.465], [2.732, 3.321, 13.465], [4.998, 9.862, 13.465], [1.222, 5.938, 13.465], [-0.289, 8.554, 13.465], [2.849, 10.366, 11.709], [7.381, 2.517, 11.709], [-2.437, 9.058, 11.709], [5.87, 5.133, 11.709], [2.094, 1.209, 11.709], [4.36, 7.749, 11.709], [0.584, 3.825, 11.709], [-0.927, 6.441, 11.709], [-0.752, 1.31, 11.275], [-2.263, 3.926, 11.275], [6.045, 0.002, 11.275], [-3.773, 6.542, 11.275], [4.534, 2.618, 11.275], [-5.284, 9.158, 11.275], [3.024, 5.234, 11.275], [1.513, 7.85, 11.275], [4.652, 9.662, 9.494], [9.183, 1.814, 9.494], [-0.635, 8.354, 9.494], [7.672, 4.43, 9.494], [3.896, 0.505, 9.494], [6.162, 7.046, 9.494], [2.386, 3.122, 9.494], [0.876, 5.738, 9.494], [1.05, 0.606, 9.08], [-0.46, 3.222, 9.08], [1.805, 9.763, 9.08], [-1.971, 5.838, 9.08], [6.337, 1.914, 9.08], [-3.481, 8.455, 9.08], [4.826, 4.53, 9.08], [3.316, 7.147, 9.08], [6.454, 8.958, 7.385], [10.985, 1.11, 7.385], [1.167, 7.65, 7.385], [9.475, 3.726, 7.385], [-0.343, 10.266, 7.385], [7.964, 6.342, 7.385], [4.188, 2.418, 7.385], [2.678, 5.034, 7.385], [-3.19, 10.367, 6.981], [1.342, 2.519, 6.981], [3.608, 9.059, 6.981], [-0.169, 5.135, 6.981], [8.139, 1.211, 6.981], [-1.679, 7.751, 6.981], [6.628, 3.827, 6.981], [5.118, 6.443, 6.981]]}}], "notes_on_the_results": {"notes": ["in the first cell, the contact's top atoms have rearranged, by up to 0.66 Å over the learned potential's relaxation and DFT's, while the slab's underside was held flat, so the barriers and the step in the vacuum level include any change that this makes in the contact", "in the first cell, the atoms of the sheet's lowest plane lie from 0.66 to 1.54 Å over the contact's top plane, and the barriers are means over places that differ by up to 0.44 eV", "in the second cell, the contact's top atoms have rearranged, by up to 0.67 Å over the learned potential's relaxation and DFT's, while the slab's underside was held flat, so the barriers and the step in the vacuum level include any change that this makes in the contact", "in the second cell, the atoms of the sheet's lowest plane lie from 0.66 to 1.54 Å over the contact's top plane, and the barriers are means over places that differ by up to 0.44 eV", "the sheet is polar, so its ionisation energy and affinity are those of the side that faces the contact; on the free sheet's far side the vacuum level differs from that side's by −1.36 eV, in r²SCAN", "in the slab's own method the sheet's conduction edge lies at −0.03 eV from the Fermi level, so with 0.1 eV of smearing electrons enter that band and hold the Fermi level there; the electron barrier uses HSE06's edge with its spin–orbit shift, which lies at +0.13 eV from that one", "a bond in the sheet has changed by over 10%, so the barriers only say where the free sheet's edges would lie"]}, "run_times": ["starting structure from the learned potential PET-MAD, 2 runs (109 to 125 atoms): 78 to 105 s each on 16 vCPUs (Intel Xeon).", "r²SCAN+rVV10 relaxation in our DFT code, 2 runs (109 to 125 atoms): 582 to 1,165 s each on 60 vCPUs (AMD EPYC).", "r²SCAN+rVV10 single point in our DFT code, 2 runs (109 to 125 atoms): 227 to 287 s each on 60 vCPUs (AMD EPYC).", "r²SCAN+rVV10 single points on the whole and its two parts in our DFT code, 2 runs (109 to 125 atoms): 257 to 308 s each on 60 vCPUs (AMD EPYC)."]}